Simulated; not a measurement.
{"formula": "V(CN2)F", "space_group": "Cmcm", "property": "electric field gradients and quadrupole couplings", "method": {"name": "r²SCAN+rVV10", "program": "dft", "known_error": "In our tests on 74 crystals, none a known magnet or with a U, 83 quadrupole couplings lay typically 10% from the measured ones, but small ones can be far off, and in four salts with nearly degenerate d orbitals Fe's Mössbauer splittings were mostly 1.6 to 3 times too large."}, "notes": ["The gradients are for atoms at rest. Vzz is the tensor's principal value of largest size. A coupling is the size of eQVzz/h, for the isotope's tabulated quadrupole moment Q (Stone, IAEA, INDC(NDS)-0833, 2021).", "The gradients are those of the magnetic state, whose order, uneven filling of the orbitals or slight distortion can give a site a gradient or an asymmetry that the structure's symmetry forbids. Where it makes a site's atoms differ, the largest is given. An NQR line leaves out the hyperfine field of that order, which would split it.", "The remaining notes are on the crystal's structure and ground state.", "Without a U, the gap in r²SCAN+rVV10 of a compound with moments on an open d shell can be several times too narrow.", "r²SCAN+rVV10 can choose the wrong magnetic order, or give one to a crystal that really has none."], "values": {"sites": {"V": {"Vzz_1e21_V_per_m2": -5.64, "asymmetry": 0.03, "Vzz_axis": "along a", "isotope": "51V", "quadrupole_coupling_size_MHz": 7.1, "highest_NQR_line_MHz": 1.52}, "C": {"Vzz_1e21_V_per_m2": -3.97, "asymmetry": 0.46}, "N": {"Vzz_1e21_V_per_m2": -1.97, "asymmetry": 0.69, "isotope": "14N", "quadrupole_coupling_size_MHz": 0.975, "highest_NQR_line_MHz": 0.898}, "F": {"Vzz_1e21_V_per_m2": -4.9, "asymmetry": 0.38}}}, "structure": {"cell": {"a": 2.829, "b": 9.47, "c": 7.935}, "sites": [["V", "4c", 0, 0.3112, 0.25], ["C", "4a", 0, 0, 0], ["N", "8f", 0, 0.1067, 0.5856], ["F", "4c", 0, 0.6612, 0.25]], "relaxed_in": "r²SCAN+rVV10", "starting_structure": "a calculated one from the Alexandria database"}, "ground_state": {"method": "r²SCAN+rVV10", "program": "dft", "energy_above_hull_meV_per_atom": 245, "magnetic_order": "antiferromagnetic"}, "notes_on_the_results": {"notes": ["By Löwdin's projections, V's d orbitals hold 3.29 electrons, and dxy + dx²−y² − (dxz + dyz)/2 − dz² is −0.10, with z along the axis of Vzz. These counts move charge from anions to cations, so they compare only between sites with like neighbours, and to about 0.03 electron. A positive imbalance makes Vzz more positive, but uneven p orbitals, which aren't counted, often outweigh it."]}, "run_times": {"this_property": ["r²SCAN+rVV10 single point with electric field gradients (20 atoms, 180 k-points, spin-polarised): 21 s on 16 vCPUs (AMD EPYC).", "r²SCAN+rVV10 single point (20 atoms, 180 k-points, spin-polarised): 27 s on 16 vCPUs (AMD EPYC).", "Together these used 13 vCPU-minutes."]}}